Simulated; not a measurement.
{"formula": "CdZn4O5", "space_group": "I-4m2", "property": "point defect", "of": {"defect": "Cl on O's site", "site": ["O", "4f", 0, 0.5, 0.0615]}, "method": {"name": "r²SCAN supercell at one k-point, searched from several starting structures in PBEsol, relaxed in VASP, given its energies by single points in our DFT code, corrected for its size, and set against HSE06's band edges", "program": "VASP 6.6.1 for the supercells' structures, with our DFT code for their energies, our DFT code for the band edges and the permittivity, and pydefect 0.10.1 for the correction", "known_error": "Twenty donors' levels were 0.15 eV from measured ones on average, but the seven deeper than 0.1 eV were 0.4 off and the worst 1.4; formation energies were 0.5 eV off for Schottky and Frenkel pairs, nearly all in halides, and a like calculation of neutral oxygen vacancies was 0.8 eV off. All those tests but the oxygen vacancies' had VASP's energies for the supercells, and not our DFT code's. The cells weren't relaxed again in our DFT code, which would usually change the energies only slightly."}, "notes": ["Charges from +1 to −1 were calculated, in a supercell of 90 atoms whose images lie 9.8 Å apart. There, at one mean-value k-point, away from Γ, VASP relaxed twelve defect structures with PBEsol, and then, with r²SCAN, the best at each charge that the defect held. A relaxation stops, often at its first step in the second functional, once it is predicted to gain under 4 meV more in the first or 8 meV in the second, and that gain is counted. One that runs out of steps may have up to 50 meV left. The size correction (after Kumagai and Oba) uses a static permittivity of 10.1 to 10.4 by axis. Of three sites it is on the one that is lowest at a charge of +1, by 0.07 and 0.11 eV in PBEsol. Its other charges were started only there, and on another site its levels may differ.", "Only the nearest neighbours are listed, so longer bonds may be left out.", "The remaining notes are on the crystal's structure and ground state.", "The gap of an oxide of Zn, Cd, In or tetravalent Sn in r²SCAN is often half the real one."], "caution": "Some of these results are doubtful; see the notes after them.", "values": {"host_band_gap_eV": 1.89, "stable_charges": [1, 0], "further_charges_may_be_stable": true, "transition_levels": [{"charges": "+1/0", "above_valence_band_eV": 1.86, "below_conduction_band_eV": 0.02, "kind": "shallow donor"}], "formation_energy_with_fermi_level_at_valence_band_top_eV": {"+1": -1.2, "0": 0.67}, "formation_energy_with_fermi_level_in_mid_gap_eV": -0.25, "growth_for_these_energies": {"favours_the_defect": "most", "chemical_potentials_from_elements_at_0_K_eV": {"Cl": -2.08, "O": -2.51}, "in_equilibrium_with": ["the phases into which the crystal would decompose, in its place", "elemental Cd", "solid CdO from the Materials Project", "solid Cd₃O₂Cl₂ from the Materials Project"]}}, "structure": {"cell": {"a": 3.276, "c": 23.46}, "sites": [["Cd", "2a", 0, 0, 0], ["Zn", "4e", 0, 0, 0.2028], ["Zn", "4e", 0, 0, 0.3914], ["O", "2c", 0, 0.5, 0.25], ["O", "4f", 0, 0.5, 0.0615], ["O", "4f", 0, 0.5, 0.6557]], "relaxed_in": "r²SCAN", "starting_structure": "a calculated one, made by putting other elements into a structure from the Materials Project or the Crystallography Open Database and relaxing it with the learned potential PET-OMat"}, "ground_state": {"method": "r²SCAN", "program": "our DFT code", "energy_above_hull_meV_per_atom": 38, "magnetic_order": "none"}, "notes_on_the_results": {"notes": ["Aligned by the mean electrostatic potential, HSE06's valence-band top lies 0.86 eV below r²SCAN's, and its conduction-band bottom 0.31 eV above r²SCAN's, whose gap is 0.72 eV with the supercell's settings. Unless it is said below, a deep level stays put while those edges move, so its depth changes by that edge's shift.", "The formation energies and levels are from single points in our DFT code with r²SCAN, at the same k-point, on the structures that VASP relaxed: the perfect cell's and the defect's at a charge of +1. The elements' energies are our DFT code's too, as the chemical potentials are. The structures, the spins, the orbitals that decide which states count and the band masses are VASP's. So are r²SCAN's own gap and band edges above.", "The level (+1/0) is shallow: no deeper state of its electron was found by a search that began in PBEsol, and a hydrogen-like model with a calculated band mass of 0.17 free-electron masses binds it by roughly 0.021 eV.", "At a charge of +1, it has 2 Zn at 2.39 Å and 2 Cd at 2.55 Å, where O had 2 Zn at 1.97 Å and 2 Cd at 2.18 Å.", "These energies put the crystal 38 meV per atom above its competing phases of other formulas, so it is taken as level with them, which narrows the chemical potentials' range or fixes them.", "At a charge of −1 the extra electrons spread widely from each of the search's usual starting structures that settled in PBEsol, whose conduction band lies too low. So four distorted starting structures were relaxed again at a k-point where that band lies 0.96 eV higher. None gave a settled structure with those electrons localised in the gap. A DX centre isn't ruled out.", "Cl₂ and O₂ are taken as no richer than at 1000 K and 1 bar, and all else is at 0 K. With the Fermi level less than 1.20 eV above the valence-band top its energy is below zero, so it would form until it had pushed the Fermi level back. The supercell's shape and volume were held, and the strain around this Cl reaches its images, so the formation energies may be too high or too low."]}, "run_times": {"this_property": ["Our DFT code, r²SCAN single point (10 atoms, 81 k-points): 4 s on 4 vCPUs (Intel Xeon 6975P-C).", "Our DFT code, HSE06 single point (10 atoms, 144 k-points): 15 min on 16 vCPUs (AMD EPYC).", "Our DFT code, r²SCAN single point with band energies (10 atoms, 243 k-points, bands at 4 k-points): 8 s on 4 vCPUs (AMD EPYC 9R45).", "Our DFT code, r²SCAN DFPT Γ-point phonons, permittivity and Born charges with their ground state (10 atoms, 288 k-points, 1,944-point k-mesh for the density and further k-points of its own for the field's response): 9.3 min on 4 vCPUs (Intel Xeon 6975P-C).", "pydefect, finite-size charge corrections, 11 runs: 3 s each on 4 vCPUs (AMD EPYC), summing to 33 s.", "Our DFT code, r²SCAN single point, 2 runs (90 atoms, 1 k-point): 41 s and 45 s (charged cell) on 4 vCPUs (Intel Xeon).", "Its runs, timed or not, include those on the perfect crystal, and any on an element, but not those behind its hull of competing phases."]}}